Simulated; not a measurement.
{"formula": "LaAu2GaAl", "space_group": "I-4m2", "property": "orbital make-up of the electronic states", "method": {"name": "r²SCAN, with Löwdin's projections of the states", "program": "our DFT code", "known_error": "In our tests on 61 crystals, our DFT code and VASP agreed within 0.05 eV on a centre and 1 point on a share nine times in ten, but another choice of orbitals often changes a share by 10 to 60% of itself, and typically moves a centre by 0.1 eV, or by 0.3 for an early metal's d and 0.7 for a metal's p."}, "notes": ["Our DFT code projects the states on free atoms' orbitals, made orthogonal by Löwdin's method, and our own script averages over energy, so counts and shares are approximate.", "A shell's centre is the mean energy of the middle 80% of its filled states, over all its element's atoms, and its marks are the means around their 10% and 90% points. Its count includes its share of the bonds, so a formally empty shell has one too.", "Energies are from the Fermi level, and states are counted down to −12 eV, or −17 for La 5d, Ga 4s, Ga 4p and Al 3p. A shell may have gaps between its marks, so its centre is a mean and needn't be a level. Weight in a distant band can pull a mark far out, and the centre too.", "Densities of states are of both spins, and are converged to about 5%, except beside narrow peaks and in dips. Those at the Fermi level are averaged over about 0.1 eV, so beside a steep edge they take in its tail.", "The rest of the states lies in shells that aren't named, such as most elements' outer s, or in no orbital, as between the atoms. Most metals' empty p shells aren't projected on, so their neighbours' counts and shares take in part of that weight.", "The d shell of La is wide enough to take in part of the neighbours' states, so its weight in the filled states and at the Fermi level can be too high.", "The f shell of La is empty in the free atom, so its count is mixed in from other states, and its weight in the filled states and at the Fermi level depends much on the projection.", "These states are calculated without spin–orbit coupling, which would split Au 5d."], "structure": {"cell": {"a": 4.347, "c": 11.135}, "sites": [["La", "2a", 0, 0, 0], ["Au", "4e", 0, 0, 0.3758], ["Ga", "2c", 0, 0.5, 0.25], ["Al", "2d", 0, 0.5, 0.75]], "relaxed_in": "r²SCAN", "starting_structure": "a calculated one from the Alexandria database"}, "values": {"filled_shells": {"La 5d": {"electrons_per_atom": 2.1, "centre_eV": -2.37, "lower_mark_eV": -6.5, "upper_mark_eV": -0.2}, "La 4f": {"electrons_per_atom": 0.2, "centre_eV": -1.81, "lower_mark_eV": -5.6, "upper_mark_eV": -0.2}, "Au 5d": {"electrons_per_atom": 9.5, "centre_eV": -5.3, "lower_mark_eV": -6.4, "upper_mark_eV": -3.9}, "Ga 4s": {"electrons_per_atom": 1.2, "centre_eV": -6.62, "lower_mark_eV": -9.3, "upper_mark_eV": -1.8}, "Ga 4p": {"electrons_per_atom": 2.4, "centre_eV": -3.28, "lower_mark_eV": -7.1, "upper_mark_eV": -0.4}, "Al 3p": {"electrons_per_atom": 2.2, "centre_eV": -3.32, "lower_mark_eV": -7.7, "upper_mark_eV": -0.4}}, "states_at_the_fermi_level_per_eV_per_atom": 0.44, "mean_states_per_eV_per_atom_in_ranges_from_the_fermi_level": {"−1.5 to 0 eV": 0.52, "−0.3 to 0 eV": 0.53, "0 to 0.3 eV": 0.42, "0 to 1.5 eV": 0.38}, "shares_at_the_fermi_level_percent": {"La 5d": 35, "Ga 4p": 19, "Al 3p": 18, "Au 5d": 9, "La 4f": 4, "Ga 4s": 2, "the rest": 14}, "states_at_the_fermi_level_per_eV_per_atom_of_its_element": {"La 5d": 0.77, "La 4f": 0.095, "Au 5d": 0.095, "Ga 4s": 0.033, "Ga 4p": 0.42, "Al 3p": 0.39}}, "ground_state": {"method": "r²SCAN", "program": "our DFT code", "energy_above_hull_meV_per_atom": 32, "magnetic_order": "none"}, "notes_on_the_results": {"notes": ["Within 1.5 eV of the Fermi level the density of states, per eV and atom and averaged over about 0.1 eV, is highest (0.61) at −0.65 eV. It stays above half of that from −1.73 to +1.18 eV, which reaches beyond those 1.5 eV. Within 1.5 eV of the Fermi level it is lowest (0.29) at +1.25 eV.", "The remaining notes are on the crystal's structure and ground state.", "The crystal lies 32 meV per atom above another structure of this formula, one from OQMD in space group P4/nmm."]}, "run_times": {"this_property": ["Our DFT code, r²SCAN single point with density of states (5 atoms, 9×9×9 k-mesh, 16×16×16 k-mesh for the density of states): 1.9 min on 4 vCPUs (Intel Xeon)."]}}